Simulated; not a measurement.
{"series": "Ions by the loss of OH from As(OH)X2, in the gas", "what_changes": "the ligand X", "about": "These values are gathered from the members' own records, and the series may have further members that aren't given here. A pair of members is compared in the methods that have both. The methods disagree on it if two put it in opposite orders, each by more than any stated margin, and it's otherwise too close to tell if one is within that margin. Signs are counted likewise. A percentage is null where the mean size is within the margin. Agreement between methods doesn't show that they're right.", "quantities": [{"quantity": "the threshold at 0 K of dissociative attachment, with the electron on what is lost, in eV", "methods_and_checks": ["A threshold is the least energy that an electron has to bring for the parts at rest, with no barrier or resonance calculated, and a negative one means that the step gives out energy. Single points in PySCF, in a triple-zeta basis with diffuse functions (quadruple zeta for CCSD(T)), on ωB97X-D3(BJ) structures, with a shared spin–orbit shift and, unless the value is vertical, zero-point energy. A member may never have been made. Each ion has the lowest form that any start reached. Other isomers weren't searched for, and may lie lower. Thresholds of attachment aren't checked against measurements."], "members": [{"member": "e⁻ + AsH2(OH) → AsH2 + OH⁻ (X = H)", "ωB97M-V": 1.54, "PBE0-D3(BJ)": 1.58, "r²SCAN-D4": 1.51, "B2GP-PLYP-D3(BJ)": 1.49, "CCSD(T)": 1.49}, {"member": "e⁻ + As(NEtMe)2(OH) → As(NEtMe)2 + OH⁻ (X = NEtMe, ethylmethylamido)", "ωB97M-V": 1.97, "PBE0-D3(BJ)": 1.95, "r²SCAN-D4": 1.9, "B2GP-PLYP-D3(BJ)": 1.9}, {"member": "e⁻ + As(NEt2)2(OH) → As(NEt2)2 + OH⁻ (X = NEt2, diethylamido)", "ωB97M-V": 1.93, "PBE0-D3(BJ)": 1.9, "r²SCAN-D4": 1.86, "B2GP-PLYP-D3(BJ)": 1.85}, {"member": "e⁻ + As(OH)(OiPr)2 → As(OiPr)2 + OH⁻ (X = OiPr, isopropoxo)", "ωB97M-V": 2.18, "PBE0-D3(BJ)": 2.18, "r²SCAN-D4": 2.15, "B2GP-PLYP-D3(BJ)": 2.12}], "agreement": {"margin": 0.05, "all methods": {"on_each_member's_sign": {"agree": 4, "disagree": 0}, "on_each_pair's_order": {"agree": 5, "disagree": 0, "too_close_to_tell": 1}}, "PBE0-D3(BJ) against ωB97M-V": {"on_each_member's_sign": {"agree": 4, "disagree": 0}, "on_each_pair's_order": {"agree": 5, "disagree": 0, "too_close_to_tell": 1}, "mean_difference": -0.0025, "mean_absolute_difference_as_percent_of_the_mean_size": 1.2, "mean_absolute_difference_in_changes_between_members_as_percent_of_their_mean_size": 11.7}, "r²SCAN-D4 against ωB97M-V": {"on_each_member's_sign": {"agree": 4, "disagree": 0}, "on_each_pair's_order": {"agree": 5, "disagree": 0, "too_close_to_tell": 1}, "mean_difference": -0.05, "mean_absolute_difference_as_percent_of_the_mean_size": 2.6, "mean_absolute_difference_in_changes_between_members_as_percent_of_their_mean_size": 8.2}, "B2GP-PLYP-D3(BJ) against ωB97M-V": {"on_each_member's_sign": {"agree": 4, "disagree": 0}, "on_each_pair's_order": {"agree": 5, "disagree": 0, "too_close_to_tell": 1}, "mean_difference": -0.065, "mean_absolute_difference_as_percent_of_the_mean_size": 3.4, "mean_absolute_difference_in_changes_between_members_as_percent_of_their_mean_size": 5.1}}}, {"quantity": "the threshold at 0 K of dissociative ionisation, in eV", "methods_and_checks": ["A threshold is the least energy that an electron has to bring for the parts at rest, with no barrier or resonance calculated, and a negative one means that the step gives out energy. Single points in PySCF, in a triple-zeta basis with diffuse functions (quadruple zeta for CCSD(T)), on ωB97X-D3(BJ) structures, with a shared spin–orbit shift and, unless the value is vertical, zero-point energy. A member may never have been made. Each ion has the lowest form that any start reached. Other isomers weren't searched for, and may lie lower. The check that follows covers only the members that are marked as within it. On 16 measured thresholds of dissociative ionisation (of halomethanes, three hydrides and three carbonyls), ωB97M-V is off by a mean of 0.25 eV (2.1%), which passes the limit of 3% that was set beforehand, as do its trends."], "members": [{"member": "e⁻ + AsH2(OH) → AsH2⁺ + OH + 2 e⁻ (X = H)", "ωB97M-V": 12.55, "PBE0-D3(BJ)": 12.65, "r²SCAN-D4": 12.79, "B2GP-PLYP-D3(BJ)": 12.58, "CCSD(T)": 12.62}, {"member": "e⁻ + As(NEtMe)2(OH) → As(NEtMe)2⁺ + OH + 2 e⁻ (X = NEtMe, ethylmethylamido)", "ωB97M-V": 9.38, "PBE0-D3(BJ)": 9.23, "r²SCAN-D4": 9.17, "B2GP-PLYP-D3(BJ)": 9.21}, {"member": "e⁻ + As(NEt2)2(OH) → As(NEt2)2⁺ + OH + 2 e⁻ (X = NEt2, diethylamido)", "ωB97M-V": 9.3, "PBE0-D3(BJ)": 9.12, "r²SCAN-D4": 9.08, "B2GP-PLYP-D3(BJ)": 9.11}, {"member": "e⁻ + As(OH)(OiPr)2 → As(OiPr)2⁺ + OH + 2 e⁻ (X = OiPr, isopropoxo)", "ωB97M-V": 10.46, "PBE0-D3(BJ)": 10.37, "r²SCAN-D4": 10.31, "B2GP-PLYP-D3(BJ)": 10.35}], "agreement": {"margin": 0.05, "all methods": {"on_each_member's_sign": {"agree": 4, "disagree": 0}, "on_each_pair's_order": {"agree": 6, "disagree": 0}}, "PBE0-D3(BJ) against ωB97M-V": {"on_each_member's_sign": {"agree": 4, "disagree": 0}, "on_each_pair's_order": {"agree": 6, "disagree": 0}, "mean_difference": -0.08, "mean_absolute_difference_as_percent_of_the_mean_size": 1.2, "mean_absolute_difference_in_changes_between_members_as_percent_of_their_mean_size": 8.3}, "r²SCAN-D4 against ωB97M-V": {"on_each_member's_sign": {"agree": 4, "disagree": 0}, "on_each_pair's_order": {"agree": 6, "disagree": 0}, "mean_difference": -0.085, "mean_absolute_difference_as_percent_of_the_mean_size": 2.0, "mean_absolute_difference_in_changes_between_members_as_percent_of_their_mean_size": 13.3}, "B2GP-PLYP-D3(BJ) against ωB97M-V": {"on_each_member's_sign": {"agree": 4, "disagree": 0}, "on_each_pair's_order": {"agree": 6, "disagree": 0}, "mean_difference": -0.11, "mean_absolute_difference_as_percent_of_the_mean_size": 1.2, "mean_absolute_difference_in_changes_between_members_as_percent_of_their_mean_size": 6.6}}}, {"quantity": "the threshold at 0 K of dissociative attachment, with the electron on what remains, in eV", "methods_and_checks": ["A threshold is the least energy that an electron has to bring for the parts at rest, with no barrier or resonance calculated, and a negative one means that the step gives out energy. Single points in PySCF, in a triple-zeta basis with diffuse functions (quadruple zeta for CCSD(T)), on ωB97X-D3(BJ) structures, with a shared spin–orbit shift and, unless the value is vertical, zero-point energy. A member may never have been made. Each ion has the lowest form that any start reached. Other isomers weren't searched for, and may lie lower. Thresholds of attachment aren't checked against measurements."], "members": [{"member": "e⁻ + AsH2(OH) → AsH2⁻ + OH (X = H)", "ωB97M-V": 2.05, "PBE0-D3(BJ)": 2.0, "r²SCAN-D4": 1.96, "B2GP-PLYP-D3(BJ)": 2.1, "CCSD(T)": 2.05}, {"member": "e⁻ + As(NEtMe)2(OH) → As(NEtMe)2⁻ + OH (X = NEtMe, ethylmethylamido)", "ωB97M-V": 2.79, "PBE0-D3(BJ)": 2.75, "r²SCAN-D4": 2.73, "B2GP-PLYP-D3(BJ)": 2.84}, {"member": "e⁻ + As(NEt2)2(OH) → As(NEt2)2⁻ + OH (X = NEt2, diethylamido)", "ωB97M-V": 2.75, "PBE0-D3(BJ)": 2.69, "r²SCAN-D4": 2.67, "B2GP-PLYP-D3(BJ)": 2.79}, {"member": "e⁻ + As(OH)(OiPr)2 → As(OiPr)2⁻ + OH (X = OiPr, isopropoxo)", "ωB97M-V": 2.86, "PBE0-D3(BJ)": 2.83, "r²SCAN-D4": 2.84, "B2GP-PLYP-D3(BJ)": 2.91}], "agreement": {"margin": 0.05, "all methods": {"on_each_member's_sign": {"agree": 4, "disagree": 0}, "on_each_pair's_order": {"agree": 5, "disagree": 0, "too_close_to_tell": 1}}, "PBE0-D3(BJ) against ωB97M-V": {"on_each_member's_sign": {"agree": 4, "disagree": 0}, "on_each_pair's_order": {"agree": 5, "disagree": 0, "too_close_to_tell": 1}, "mean_difference": -0.045, "mean_absolute_difference_as_percent_of_the_mean_size": 1.7, "mean_absolute_difference_in_changes_between_members_as_percent_of_their_mean_size": 4.0}, "r²SCAN-D4 against ωB97M-V": {"on_each_member's_sign": {"agree": 4, "disagree": 0}, "on_each_pair's_order": {"agree": 5, "disagree": 0, "too_close_to_tell": 1}, "mean_difference": -0.0625, "mean_absolute_difference_as_percent_of_the_mean_size": 2.4, "mean_absolute_difference_in_changes_between_members_as_percent_of_their_mean_size": 9.3}, "B2GP-PLYP-D3(BJ) against ωB97M-V": {"on_each_member's_sign": {"agree": 4, "disagree": 0}, "on_each_pair's_order": {"agree": 5, "disagree": 0, "too_close_to_tell": 1}, "mean_difference": 0.0475, "mean_absolute_difference_as_percent_of_the_mean_size": 1.8, "mean_absolute_difference_in_changes_between_members_as_percent_of_their_mean_size": 1.2}}}]}